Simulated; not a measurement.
{"formula": "Na2MgZnBi2", "space_group": "Ibam", "property": "electric field gradients and quadrupole couplings", "method": {"name": "r²SCAN+rVV10", "program": "dft", "known_error": "In our tests on 74 crystals, 83 quadrupole couplings of various elements lay typically 10% from the measured ones, and within 25% four times in five, though small ones can be far off."}, "notes": ["The gradients are for atoms at rest. Vzz is the tensor's principal value of largest size. A coupling is the size of eQVzz/h, for the isotope's tabulated quadrupole moment Q (Stone, IAEA, INDC(NDS)-0833, 2021, and for Bi arXiv:2503.19488). The gradients are calculated with harder PAW data than usual, which can change the gradients at elements other than Bi by about a tenth.", "Spin–orbit coupling is left out, which can move the gradients at and beside Bi. In our tests it moved some heavy elements' by next to nothing, and Bi's in Bi₂Se₃ by over half.", "The remaining notes are on the crystal's structure and ground state.", "Without spin–orbit coupling, the gap in r²SCAN+rVV10 of a compound of Pb, Bi or Po can be far wider than the real one, as it is in PbTe and Bi₂Te₃.", "With spin–orbit coupling a gap in r²SCAN+rVV10 is usually too narrow, so it needn't be nearer the real one than the gap without."], "structure": {"cell": {"a": 6.389, "b": 15.318, "c": 6.576}, "sites": [["Na", "8j", 0.2471, 0.327, 0], ["Mg", "4a", 0, 0, 0.25], ["Zn", "4b", 0.5, 0, 0.25], ["Bi", "8j", 0.2402, 0.6155, 0]], "relaxed_in": "r²SCAN+rVV10", "starting_structure": "a calculated one from the Alexandria database"}, "values": {"sites": {"Na": {"Vzz_1e21_V_per_m2": -0.22, "asymmetry": 0.23, "isotope": "23Na", "quadrupole_coupling_size_MHz": 0.561, "highest_NQR_line_MHz": 0.283}, "Mg": {"Vzz_1e21_V_per_m2": 0.31, "asymmetry": 0.07, "isotope": "25Mg", "quadrupole_coupling_size_MHz": 1.5, "highest_NQR_line_MHz": 0.451}, "Zn": {"Vzz_1e21_V_per_m2": 1.34, "asymmetry": 0.42, "isotope": "67Zn", "quadrupole_coupling_size_MHz": 3.95, "highest_NQR_line_MHz": 1.15}, "Bi": {"Vzz_1e21_V_per_m2": -17.9, "asymmetry": 0.68, "Vzz_axis": "at 85° to its shortest bond (to Zn)", "isotope": "209Bi", "quadrupole_coupling_size_MHz": 183, "highest_NQR_line_MHz": 29.4}}}, "ground_state": {"method": "r²SCAN+rVV10", "program": "dft", "energy_above_hull_meV_per_atom": 9, "magnetic_order": "none"}, "notes_on_the_results": {"notes": ["By Löwdin's projections, Bi's p orbital along the axis of Vzz holds 1.60 electrons, and the two across it 1.54 each on average. These counts move charge from anions to cations, so they compare only between sites with like neighbours, and to about 0.03 electron. In our tests an imbalance of under 0.2 electron followed the gradient poorly."]}, "run_times": {"this_property": ["r²SCAN+rVV10 single point with electric field gradients (12 atoms, 120 k-points, 800 eV cutoff): 90 s on 4 vCPUs (Intel Xeon).", "r²SCAN+rVV10 single point (12 atoms, 120 k-points): 49 s on 4 vCPUs (Intel Xeon).", "Together these used 9.3 vCPU-minutes."]}}